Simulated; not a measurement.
{"formula": "Ti2CoPd", "space_group": "P4/mmm", "property": "surface energy and work function", "of": {"face": "(1 0 2)", "termination": "Ti2CoPd, with Ti2CoPd at 2.18 Å beneath it as cut"}, "method": {"name": "r²SCAN on a slab", "program": "dft", "known_error": "In our r²SCAN tests on four faces of Fe and Ni, work functions were 0.25 to 1.0 eV too low, and Fe's mean surface energy matched measurement; other magnets' are untested."}, "notes": ["The slab was started in the crystal's magnetic order, and no other was tried at the face.", "The surface stress is rough: in our test on one face of a metal, it went from 0.8 to 1.9 N/m with the mesh and the thickness.", "The moments are sizes, for each element's outermost atoms, however deep those lie. Each is within a sphere whose radius is about 0.4 of its atom's shortest bond, so a change in that bond at the face changes the value by that alone.", "The cut breaks 15.0 Ti–Co (2.60 Å), 15.0 Ti–Pd (2.73 Å), 15.0 Ti–Ti (2.91 to 3.34 Å), 7.5 Co–Pd (3.12 Å), 3.7 Co–Co (3.06 Å) and 3.7 Pd–Pd (3.06 Å) bonds per nm², for the two new faces together.", "The slab is bare and stoichiometric. A learned potential (PET-OMat) chose its cut and starting positions, from which r²SCAN relaxed it, with its middle held. A reconstruction may have been missed, and no other thickness was tried.", "The remaining notes are on the crystal's structure and ground state.", "r²SCAN puts the magnetic metals Cr, Fe and Co too low in energy beside many of their compounds, so one that has been made can seem unstable, most of all where that element is among its competing phases.", "r²SCAN can give a metal moments that are too large, or that the real one lacks, and can choose the wrong order."], "caution": "The crystal's structure or ground state is in some doubt; see the notes after the results.", "structure": {"cell": {"a": 3.056, "c": 6.241}, "sites": [["Ti", "2g", 0, 0, 0.2328], ["Co", "1c", 0.5, 0.5, 0], ["Pd", "1d", 0.5, 0.5, 0.5]], "relaxed_in": "r²SCAN", "starting_structure": "a calculated one from the Alexandria database", "slab": {"atoms": 48, "thickness_A": 13.1, "surface_cell": {"a": 3.06, "b": 17.47, "gamma": 90.0}}}, "values": {"surface_energy_J_per_m2": 1.82, "work_function_eV": 4.04, "tensile_surface_stress_averaged_over_directions_N_per_m": 3.0, "outer_atoms_move_out_from_slab_middle_A": {"Ti": 0.05, "Pd": -0.13, "Co": -0.31}, "moment_within_spheres_of_topmost_atoms_μB": {"Co": 1.13}, "their_moment_within_spheres_in_the_crystal_μB": {"Co": 1.61}}, "ground_state": {"method": "r²SCAN", "program": "dft", "energy_above_hull_meV_per_atom": 45, "magnetic_order": "antiferromagnetic"}, "notes_on_the_results": {"notes": ["The remaining notes are on the crystal's structure and ground state.", "The crystal's relaxation moved far from the starting structure."]}, "run_times": {"this_property": ["The learned potential PET-OMat, first guess at the structure, which DFT may not use (8 atoms): 7 s on 4 vCPUs (Intel Xeon).", "The learned potential PET-OMat, screening and relaxations of candidate slabs, 3 runs (at most 96 atoms): from 25 s (1 face) to 3.2 min (14 faces) on 16 vCPUs, summing to 4.4 min.", "r²SCAN relaxation in a fixed cell, 5 runs (spin-polarised, cell with vacuum): from 22 s (8 atoms, 144 k-points, 6 steps) to 4.9 min (40 atoms, 36 k-points, 8 steps) on 16 vCPUs (AMD EPYC), summing to 14 min.", "r²SCAN single point, 7 runs (spin-polarised): from 19 s (8 atoms, 1,944 k-points) to 3.2 min (40 atoms, 90 k-points, cell with vacuum) on 16 vCPUs (AMD EPYC), summing to 12 min.", "r²SCAN single point (8 atoms, 324 k-points, spin-polarised, cell with vacuum): 52 s on 4 vCPUs (AMD EPYC).", "Together these used 8.2 vCPU-hours.", "These runs were for 5 cuts of its faces together."]}}